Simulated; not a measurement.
{"formula": "NaAmO2", "space_group": "I4_1/amd", "property": "magnetic ground state among collinear orders", "method": {"name": "r²SCAN", "program": "dft", "known_error": "On compounds of Ce, Yb and the actinides in our tests, it told rightly whether a magnet has a net moment or is an antiferromagnet in 29 of 41, and gave moments to 30 of 43 that have no magnetic order."}, "notes": ["The moments are spins alone, and a site's is that within a sphere whose radius is about 0.4 of its atom's shortest bond.", "The values with spin–orbit coupling rest on a further run, with no atom moved and the spins started along c. All the others leave it out.", "The polarisation is averaged over about 0.1 eV.", "Nearly all the compounds of Am from which the hull is built are copies of like elements' compounds, so a missing competing phase is likelier than usual.", "A partly filled 5f shell has several states in r²SCAN, and a calculation can end in one that is up to 0.1 eV per atom above the lowest, with another gap and another ranking of the magnetic orders. In our tests against measurement, r²SCAN bound trivalent americium too weakly, by about 0.8 eV for each Am atom, and tetravalent by 0.4. So it can make americium divalent where it really isn't.", "The moments on americium are the spins alone, without the orbital moment. In trivalent americium, the usual kind, the orbital moment cancels the spin, so americium may really have no moment.", "The fillings of the 5f orbitals in these states weren't compared, so some of the difference between them may not be a coupling of the spins.", "r²SCAN can give a metal moments that are too large, or that the real one lacks, and can choose the wrong order."], "caution": "Some of these results are doubtful; see the notes after them.", "values": {"magnetic_order": "ferromagnetic", "kind_of_order_is_decided_in_this_method": true, "net_moment_μB_per_formula_unit": 6.0, "magnetisation_T": 1.18, "site_moments_μB": {"Am": 5.46, "O": -0.09}, "spin_polarisation_at_fermi_level_percent": 100, "whole_band_gap_of_the_insulating_spin_eV": 4.63, "with_spin_orbit": {"sizes_of_spin_moments_μB": {"Am": 5.26}, "net_spin_moment_μB_per_formula_unit": 5.84}, "without_it_on_the_same_k_points": {"sizes_of_spin_moments_μB": {"Am": 5.46}, "net_spin_moment_μB_per_formula_unit": 6.0}, "list_of_orders": [{"order": "parallel spins", "energy_meV_per_magnetic_atom": 0}, {"order": "spins opposed in 1/4 of the Am–Am pairs at 3.55 Å, half at 4.72 Å and half at 5.91 Å", "energy_meV_per_magnetic_atom": 53}, {"order": "spins opposed in 1/4 of the Am–Am pairs at 3.55 Å, half at 4.72 Å and 3/4 at 5.91 Å", "energy_meV_per_magnetic_atom": 54}, {"order": "spins opposed in half of the Am–Am pairs at 3.55 Å, none at 4.72 Å and half at 5.91 Å", "energy_meV_per_magnetic_atom": 70}, {"order": "spins opposed in half of the Am–Am pairs at 3.55 Å, all at 4.72 Å and half at 5.91 Å", "energy_meV_per_magnetic_atom": 97}]}, "structure": {"origin_choice": 2, "cell": {"a": 4.725, "c": 10.575}, "sites": [["Na", "4a", 0, 0.75, 0.125], ["Am", "4b", 0, 0.25, 0.375], ["O", "8e", 0, 0.25, 0.1533]], "relaxed_in": "r²SCAN", "starting_structure": "a guess, made by putting other elements into another crystal's structure, with its cell estimated from like compounds, by learned potentials and a fit to DFT's volumes"}, "ground_state": {"method": "r²SCAN", "program": "dft", "energy_above_hull_meV_per_atom": 0}, "notes_on_the_results": {"notes": ["By their coarse meshes of k-points, the list's energies can be several meV off.", "The pairs that O bridges at over 140° are Am–O–Am at 4.72 Å (166°).", "This is the lowest state found from seven collinear starts. The list's distances and energies, per Am, are from rougher runs with fewer k-points, on the structure relaxed from parallel spins. With the two compared states relaxed and with the full k-points, the best other state of short period (spins opposed in 1/4 of the pairs at 3.55 Å, half at 4.72 Å and 3/4 at 5.91 Å) lies 46 meV per Am higher. An order that turns over less often, as with two layers up and two down, or unevenly, as with one spin in four, lies closer to parallel spins, at +37 meV per Am with the full k-points, but isn't counted as the best other state. The list leaves out further states, from +102 up.", "It is a half-metal, with its gap in the minority spin. r²SCAN puts the filled 5f levels of americium too high and the empty ones too low, which can close a gap, and then makes its magnetic order and spin polarisation unreliable. Such salts are usually insulators, so the real crystal may well have a gap.", "Spin–orbit coupling takes the ground state's density of states at the Fermi level from 0.39 to 0.58 per eV per atom. So large a change may come from a sharp peak, and is then unreliable."]}}